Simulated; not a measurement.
{"formula": "La8Cu2In", "space_group": "C2/m", "property": "electric field gradients and quadrupole couplings", "method": {"name": "r²SCAN", "program": "dft", "known_error": "In our tests on 74 crystals, 83 quadrupole couplings of various elements lay typically 10% from the measured ones, and within 25% four times in five, though small ones can be far off."}, "notes": ["The gradients are for atoms at rest. Vzz is the tensor's principal value of largest size. A coupling is the size of eQVzz/h, for the isotope's tabulated quadrupole moment Q (Stone, IAEA, INDC(NDS)-0833, 2021). A site's number counts its element's sites in the structure's order.", "Spin–orbit coupling is left out, which can move the gradients at and beside In. In our tests it moved some heavy elements' by next to nothing, and Bi's in Bi₂Se₃ by over half."], "caution": "Some of these results are doubtful; see the notes after them.", "values": {"sites": {"La1": {"Vzz_1e21_V_per_m2": -9.71, "asymmetry": 0.85, "isotope": "139La", "quadrupole_coupling_size_MHz": 48.4, "highest_NQR_line_MHz": 9.56}, "La2": {"Vzz_1e21_V_per_m2": 12.0, "asymmetry": 0.52, "isotope": "139La", "quadrupole_coupling_size_MHz": 59.9, "highest_NQR_line_MHz": 12.5}, "La3": {"Vzz_1e21_V_per_m2": -4.92, "asymmetry": 0.11, "isotope": "139La", "quadrupole_coupling_size_MHz": 24.5, "highest_NQR_line_MHz": 5.24}, "La4": {"Vzz_1e21_V_per_m2": -15.4, "asymmetry": 0.19, "isotope": "139La", "quadrupole_coupling_size_MHz": 76.6, "highest_NQR_line_MHz": 16.4}, "Cu": {"Vzz_1e21_V_per_m2": 3.14, "asymmetry": 0.85, "Vzz_axis": "at 27° to its shortest bond (to La)", "isotope": "63Cu", "quadrupole_coupling_size_MHz": 16.7, "highest_NQR_line_MHz": 9.31}, "In": {"Vzz_1e21_V_per_m2": -5.75, "asymmetry": 0.08, "isotope": "115In", "quadrupole_coupling_size_MHz": 107, "highest_NQR_line_MHz": 17.9}}}, "structure": {"cell": {"a": 18.353, "b": 5.095, "c": 8.02, "beta": 114.72}, "sites": [["La", "4i", 0.0898, 0, 0.4684], ["La", "4i", 0.1828, 0, 0.9908], ["La", "4i", 0.3142, 0, 0.6952], ["La", "4i", 0.4589, 0, 0.2364], ["Cu", "4i", 0.3164, 0, 0.3355], ["In", "2a", 0, 0, 0]], "relaxed_in": "r²SCAN", "starting_structure": "a calculated one from the Alexandria database"}, "ground_state": {"method": "r²SCAN", "program": "dft", "energy_above_hull_meV_per_atom": 22, "magnetic_order": "none"}, "notes_on_the_results": {"notes": ["By Löwdin's projections, Cu's d orbitals hold 9.65 electrons, and dxy + dx²−y² − (dxz + dyz)/2 − dz² is +0.02, with z along the axis of Vzz. These counts move charge from anions to cations, so they compare only between sites with like neighbours, and to about 0.03 electron. A positive imbalance makes Vzz more positive, but uneven p orbitals, which aren't counted, often outweigh it.", "At La1, La2, La3, La4 and In, a coarser mesh of k-points may change the gradient by up to a quarter, or by 0.04 × 10²¹ V/m² where it is small.", "Where the asymmetry is near 1, Vzz's sign and axis say little."]}, "run_times": {"this_property": ["r²SCAN single point with electric field gradients, 2 runs (11 atoms): 17 s (240 k-points) and 35 s (640 k-points) on 16 vCPUs (AMD EPYC).", "r²SCAN single point (11 atoms, 240 k-points): 21 s on 16 vCPUs (AMD EPYC).", "Together these used 19 vCPU-minutes."]}}